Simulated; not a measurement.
{"subject": "Diffusion of one Sn adatom on α-quartz SiO₂(0001) with 9.7 geminal silanols per nm²", "series": ["Adatoms on α-quartz SiO₂(0001) with 9.7 geminal silanols per nm², in which the adatom changes"], "substrate": "The cell has H₂₈O₈₄Si₃₅ and one adatom, in 12.88 × 12.88 Å at 120°, and is 24.8 Å high. The slab was cut from the bulk crystal, with five planes of Si. Its lowest layers are held at the bulk's places, and their cut bonds are capped with OH. Its top was annealed with the learned potential PET-MAD-S 1.6, and r²SCAN+rVV10 then chose among several forms. Its lattice constants are r²SCAN+rVV10's. The clean slab was relaxed in each semilocal method, also from one random shake, which found nothing lower by over 0.02 eV.", "method": {"r²SCAN+rVV10": "Plane-wave PAW in the DFT code, with a cutoff of 570 eV (the middle of a smooth one), 2 × 2 k-points centred on Γ, Gaussian smearing of 0.01 eV extrapolated to zero, and a dipole correction. Spin is collinear, with a free moment. Each site and saddle is converged to 0.03 eV/Å on DFT's own forces, and each saddle's DFT curvature along its path is negative or nearly zero, unless a doubt says otherwise. Forces had an SCF tolerance of 1e-6 eV an atom, which is looser than the default. Each energy had the default, and the program's search for lower electronic states.", "rev-vdW-DF2": "Converged in the same way in the same cell, with a cutoff of 510 eV. Its points began at r²SCAN+rVV10's, and it had no search of its own for other sites or paths.", "PBEsol": "Converged in the same way in the same cell, with a cutoff of 510 eV. Its points began at r²SCAN+rVV10's, and it had no search of its own for other sites or paths.", "HSE06+D3(BJ)": "Single points on r²SCAN+rVV10's structures, at 510 eV, with the search for lower electronic states. D3 has its published weights, under which its coefficients can jump along a path, so the barriers are HSE06's without it. Only each route's highest saddle was repeated.", "search": "The learned potential PET-MAD-S v1.6.0, corrected to this case's 299 r²SCAN+rVV10 points, proposed the structures. From 14 unlike places it found 52 sites and traced 72 paths between sites. Exchange with the surface's atoms isn't covered. Every energy here is DFT's, but which sites a saddle joins, and the stability of each point in other directions, rest on that corrected potential. Two uncorrected potentials also relaxed starts on and between the surface's caps. DFT tried 4 proposals of theirs, which gave no site under the lowest until then. Routes that stop at a minimum beneath the surface weren't sought.", "left_out": "The energies have no zero-point or thermal part, and no spin–orbit coupling. The cell is neutral, and the surface has no defects but those named."}, "known_errors": ["Against 87 measured barriers on flat faces, mostly of metals, r²SCAN+rVV10's median error is 26% (0.08 eV), more often too high than too low, which misses our mark of 20%. Between cases that share an adatom or a substrate and differ by over 0.1 eV, it has the right order in 169 of 186 pairs, with a mean error of 47% of the mean difference. The measurements have errors too, and those of different laboratories sometimes differ severalfold. Only 9 of them aren't on metals (Ge(001), Si(001), TiO2(110), graphene), and there the median error is 31% (0.09 eV), or 26% in PBEsol.", "Against 26 measured adsorption energies of metal atoms, nearly all on metals, r²SCAN+rVV10's median error is 26% (0.53 eV; always guessing the measured median gives 15%), and it binds too strongly in 21. That misses our mark of 10%.", "A harder search from other starts, begun on another potential, was made for 19 random cases of this sort (4 slower ones, on the less symmetric faces above all, had not ended, and may do worse). It changed 1 of 18 barriers by over 0.03 eV (+0.12 eV), and 3 more had a value in only one of the searches. Rearranged structures are only met by chance, and it met one over 0.1 eV below the usual search's lowest in 4 of those cases. In one its lowest site was 0.1 eV (3%) lower.", "Thicker or wider slabs of this sort weren't tried with an adatom."], "meanings": "An adsorption energy is from the clean slab and the free atom, and is negative where the atom binds. A barrier for hopping is the highest saddle on the lowest route that was found from the adatom's lowest site to a copy of it, less that site's energy. A structure counts as rearranged, and not as a site, if an atom of the slab has left its place, or if the adatom lies over 2 Å below where it would touch the slab from above (by covalent radii). The capping O isn't counted in that height, so a site may lie between the caps or under them. At a site no such O has come off the slab. Hydrogen isn't counted in that height, and at a site the hydrogens may have turned, and one may have left its atom, by up to 4.2 Å.", "doubts": ["Some of these results are doubtful; see the notes after them."], "energies_eV": {"barrier for hopping, in the easiest direction": {"r²SCAN+rVV10": 0.299, "rev-vdW-DF2": 0.272, "PBEsol": 0.391, "HSE06": 0.267}, "barrier for hopping, in any other direction": {"r²SCAN+rVV10": 0.429, "PBEsol": 0.552, "HSE06": 0.372}, "adsorption energy at the search's lowest site, which is only metastable": {"r²SCAN+rVV10": -0.655, "rev-vdW-DF2": -0.585, "PBEsol": -0.658, "HSE06+D3(BJ)": -0.666}, "adsorption energy in a structure with a surface bond to H opened": {"r²SCAN+rVV10": -2.406, "rev-vdW-DF2": -2.379, "PBEsol": -2.349}}, "not_found": ["rev-vdW-DF2 lacks a value where it didn't converge on such a point near the leading method's."], "agreement_between_methods": ["The barrier for hopping spans 0.124 eV among these 4 methods, or 40% of their mean size.", "The adsorption energy spans 0.081 eV among these 4 methods, or 13% of their mean size.", "The adsorption energy in a structure with a surface bond to H opened spans 0.057 eV among these 3 methods, or 2% of their mean size.", "They agree on the sign of each energy that more than one of them gives."], "rates_per_second": {"about": "At 25, 100, 250 and 400 °C, for crossing one copy of that saddle from the site that its barrier counts from, by transition-state theory with no tunnelling or recrossing. Every method takes r²SCAN+rVV10's prefactors, which treat the adatom alone, on a held slab, as a quantum harmonic oscillator. The prefactors haven't been checked against measurements, and an error of 0.1 eV in a barrier changes a rate 49-fold at 25 °C and 5.6-fold at 400 °C.", "hopping, in the easiest direction": {"prefactor": "3.6e12, 3.6e12, 3.6e12, 3.6e12 (from vibrations of 0.9, 1.5 and 2.8 THz at the site, and 0.6 and 1.7 THz across the saddle)", "r²SCAN+rVV10": "3.2e7, 3.3e8, 4.7e9, 2.1e10", "rev-vdW-DF2": "9.2e7, 7.7e8, 8.6e9, 3.3e10", "PBEsol": "8.9e5, 1.9e7, 6.2e8, 4.3e9", "HSE06": "1.1e8, 9.0e8, 9.7e9, 3.6e10", "fastest_over_slowest": "1.2e2, 47, 16, 8.5"}, "hopping, in any other direction": {"prefactor": "3.6e12, 3.6e12, 3.6e12, 3.6e12 (assumed to be that for hopping in the easiest direction, so these rates may be tenfold off or more)", "r²SCAN+rVV10": "2.0e5, 5.8e6, 2.7e8, 2.2e9", "PBEsol": "1.7e3, 1.3e5, 1.7e7, 2.7e8", "HSE06": "1.9e6, 3.4e7, 9.4e8, 5.9e9", "fastest_over_slowest": "1.1e3, 2.7e2, 54, 22"}}, "routes_in_r²SCAN+rVV10": {"barrier for hopping, in the easiest direction": "On the corrected potential the route has 3 moves, of 2.6, 0.3 and 2.2 Å, and advances by (-0.9, 4.8) Å.", "barrier for hopping, in any other direction": "On the corrected potential the route has 2 moves, of 2.5 and 3.0 Å, and advances by (-3.7, -3.2) Å."}, "sites_and_saddles_in_r²SCAN+rVV10": {"lowest site": {"nearest_neighbours_A": "1 O at 2.39", "height_over_the_clean_slab's_outermost_atom_A": 2.12, "most_displaced_atom_of_the_slab_but_any_H_that_keeps_its_bond": "O, by 0.47 Å", "adatom's_Bader_charge_e": 0.09, "adatom's_Hirshfeld_moment_muB": 1.66, "cell's_moment_muB": 2.0, "highest_filled_and_lowest_empty_level_at_the_sampled_k_points_from_the_vacuum_eV": {"r²SCAN+rVV10": [-4.24, -2.48], "HSE06+D3(BJ)": [-4.44, -2.43]}, "atoms_around_the_adatom_A": "Sn 0.00 0.00 0.00; O -0.84 -0.13 -2.24; H 2.17 0.24 -1.37; H -1.10 -1.08 -2.37; O 2.85 0.55 -2.01; Si -1.28 1.18 -3.12; O -1.24 -2.71 -2.21; O -2.16 2.18 -2.19; O 0.07 1.94 -3.60"}, "saddle of the hop in the easiest direction": {"energy_over_the_lowest_site_eV": 0.299, "nearest_neighbours_A": "1 O at 2.95, 1 O at 2.99, 1 H at 3.11, 1 H at 3.41, 1 Si at 3.48", "height_over_the_clean_slab's_outermost_atom_A": 2.35, "most_displaced_atom_of_the_slab_but_any_H_that_keeps_its_bond": "O, by 0.21 Å", "adatom's_Bader_charge_e": 0.05, "adatom's_Hirshfeld_moment_muB": 1.76, "cell's_moment_muB": 2.0, "highest_filled_and_lowest_empty_level_at_the_sampled_k_points_from_the_vacuum_eV": {"r²SCAN+rVV10": [-4.16, -3.17], "HSE06+D3(BJ)": [-4.38, -2.86]}, "adatom's_rough_share_of_the_motion_along_the_path": 0.68, "atoms_around_the_adatom_A": "Sn 0.00 0.00 0.00; O -1.63 0.78 -2.33; O -0.10 -1.37 -2.65; H 2.29 -0.93 -1.89; H -0.49 -2.26 -2.50; Si -0.74 -0.09 -3.40; H -2.59 0.60 -2.31; H -1.30 2.61 -2.42; O 3.16 -0.69 -2.26; O 0.52 0.79 -3.86"}, "saddle of the hop in another direction": {"energy_over_the_lowest_site_eV": 0.429, "nearest_neighbours_A": "1 H at 3.02, 1 O at 3.15, 1 O at 3.20, 1 H at 3.23, 1 O at 4.00", "height_over_the_clean_slab's_outermost_atom_A": 2.56, "most_displaced_atom_of_the_slab_but_any_H_that_keeps_its_bond": "O, by 0.09 Å", "adatom's_Bader_charge_e": 0.03, "adatom's_Hirshfeld_moment_muB": 1.85, "cell's_moment_muB": 2.0, "highest_filled_and_lowest_empty_level_at_the_sampled_k_points_from_the_vacuum_eV": {"r²SCAN+rVV10": [-4.08, -3.41], "HSE06+D3(BJ)": [-4.31, -3.06]}, "adatom's_rough_share_of_the_motion_along_the_path": 0.84, "atoms_around_the_adatom_A": "Sn 0.00 0.00 0.00; H 0.63 0.82 -2.84; O -1.29 0.36 -2.85; O 1.58 0.92 -2.63; H -1.69 -0.52 -2.69; O -2.04 -2.24 -2.60"}, "other site 1": {"energy_over_the_lowest_site_eV": 0.149, "nearest_neighbours_A": "1 O at 2.38", "height_over_the_clean_slab's_outermost_atom_A": 2.08, "most_displaced_atom_of_the_slab_but_any_H_that_keeps_its_bond": "O, by 0.53 Å", "adatom's_Bader_charge_e": 0.11, "adatom's_Hirshfeld_moment_muB": 1.6, "cell's_moment_muB": 2.0, "highest_filled_and_lowest_empty_level_at_the_sampled_k_points_from_the_vacuum_eV": {"r²SCAN+rVV10": [-4.49, -2.79]}, "atoms_around_the_adatom_A": "Sn 0.00 0.00 0.00; O -1.35 -0.66 -1.85; H -0.97 2.06 -1.52; H -1.81 0.16 -2.14; H 1.61 2.13 -1.34; O -1.44 2.01 -2.37; Si -0.64 -1.52 -3.08; H 2.05 -2.34 -1.99; O 0.06 -2.80 -2.41; O 0.57 -0.65 -3.68; O 2.20 2.62 -1.94; H 3.31 -0.42 -2.21"}, "other site 2": {"energy_over_the_lowest_site_eV": 0.492, "nearest_neighbours_A": "1 O at 2.37", "height_over_the_clean_slab's_outermost_atom_A": 2.11, "most_displaced_atom_of_the_slab_but_any_H_that_keeps_its_bond": "O, by 0.46 Å", "adatom's_Bader_charge_e": 0.09, "adatom's_Hirshfeld_moment_muB": 1.65, "cell's_moment_muB": 2.0, "highest_filled_and_lowest_empty_level_at_the_sampled_k_points_from_the_vacuum_eV": {"r²SCAN+rVV10": [-4.18, -2.42]}, "atoms_around_the_adatom_A": "Sn 0.00 0.00 0.00; O -0.79 -0.24 -2.23; H 2.16 0.18 -1.37; H -1.04 -1.21 -2.34; O 2.84 0.49 -2.01; Si -1.25 1.04 -3.12; O -2.23 1.93 -2.19; O -1.22 -2.76 -2.23; O 0.09 1.83 -3.59"}, "structure with a surface bond to H opened": {"found": "Apart from the search, by a relaxation that began with the atom inside such a bond. Here one O–H bond has gone from 0.97 to 2.71 Å, with that H 1.78 Å from the adatom. Any other method relaxed this structure.", "nearest_neighbours_A": "1 H at 1.78, 1 O at 2.09, 1 O at 2.34", "height_over_the_clean_slab's_outermost_atom_A": 1.4, "most_displaced_atom_of_the_slab_but_any_H_that_keeps_its_bond": "H, by 2.28 Å, with its neighbours 1 Sn at 1.78 Å", "adatom's_Hirshfeld_moment_muB": 0.0, "atoms_around_the_adatom_A": "Sn 0.00 0.00 0.00; H -0.45 1.72 0.05; O 1.49 0.48 -1.38; O -1.69 -0.15 -1.61; H -2.07 -1.08 -1.61; H 1.81 2.13 -1.53; Si 2.36 -0.44 -2.37; Si -2.33 1.15 -2.40; O -1.04 1.98 -2.89; O -2.32 -2.71 -1.47; O 3.09 -1.71 -1.67; O -0.11 -2.75 -2.88; H 2.67 -2.58 -1.49; O 1.44 -0.83 -3.66; O 2.18 3.03 -1.68; O -3.26 2.05 -1.42"}}, "clean_surface": {"band_edges_on_a_Γ_centred_3x3_mesh_from_the_vacuum_eV": {"r²SCAN+rVV10": [-8.37, -1.91], "HSE06+D3(BJ)": [-9.29, -1.64]}, "the_same_at_the_k_points_of_the_adatom's_runs,_which_can_miss_the_edges": {"r²SCAN+rVV10": [-8.36, -1.91], "HSE06+D3(BJ)": [-9.28, -1.64]}}, "free_atom": {"moment_muB": {"r²SCAN+rVV10": 2.0, "rev-vdW-DF2": 2.0, "PBEsol": 2.0, "HSE06+D3(BJ)": 2.0}, "has_fractional_occupations_in": ["rev-vdW-DF2", "PBEsol"]}, "notes_on_the_results": {"doubts": ["The search's lowest site opens no bond of the surface's caps. A separate start, with the atom inside one of the surface's bonds to H, ended with one O–H bond open, 1.75 eV lower in r²SCAN+rVV10. So any barriers are those of a metastable adatom, and the barrier to that reaction wasn't calculated.", "The search in r²SCAN+rVV10 ended with a site or path that DFT hadn't converged and that might change a barrier.", "The search in r²SCAN+rVV10 stopped at its limit of paths or time, with rival routes untraced, so a barrier may be too high, and the direction that is called the easiest is only the easiest that was found.", "In r²SCAN+rVV10 the routes are those of an earlier round of the search. The last round's corrected potential lost one of them, or put its site or top at a point that DFT hadn't converged, within 0.1 eV."]}, "run_times": ["r²SCAN+rVV10 relaxation of a clean slab (147 atoms): 150 s on 16 vCPUs (AMD EPYC).", "search for sites and paths on the learned potential PET-MAD-S v1.6.0 (148 atoms): 9,543 s on 16 vCPUs (AMD EPYC).", "r²SCAN+rVV10 single points that steer the search in the DFT code, 48 runs (148 atoms): 175 to 2,167 s each on 16 vCPUs (AMD EPYC, AMD EPYC 9755, Intel Xeon).", "search for sites and paths on the learned potential PET-MAD-S v1.6.0, corrected to the DFT points so far, 9 runs (148 atoms): 1,249 to 25,138 s each on 16 vCPUs (AMD EPYC, Intel Xeon).", "r²SCAN+rVV10 points that settle a minimum, and its search for lower states, in the DFT code, 2 runs (148 atoms): 851 to 1,260 s each on 16 vCPUs (AMD EPYC).", "r²SCAN+rVV10 points that settle a saddle, and its search for lower states, in the DFT code, 12 runs (148 atoms): 299 to 2,218 s each on 16 vCPUs (AMD EPYC, Intel Xeon).", "search for sites between the caps, on the learned potential PET-MAD-S v1.6.0 (148 atoms): 264 s on 16 vCPUs (Intel Xeon).", "search for sites between the caps, on the learned potential PET-OMat-S v1.0.0 (148 atoms): 288 s on 16 vCPUs (AMD EPYC).", "r²SCAN+rVV10 points that settle a minimum, and its search for lower states, in the DFT code, 6 runs (148 atoms): 59 to 108 s each on one H100.", "r²SCAN+rVV10 single points that steer the search in the DFT code, 33 runs (148 atoms): 18 to 34 s each on one H100.", "r²SCAN+rVV10 points that settle a saddle, and its search for lower states, in the DFT code, 5 runs (148 atoms): 63 to 121 s each on one H100.", "r²SCAN+rVV10 single point of a clean slab, with the search for lower states, in the DFT code (147 atoms): 100 s on 16 vCPUs (AMD EPYC).", "r²SCAN+rVV10 states of a free atom in the DFT code (1 atoms): 113 s on 8 vCPUs (AMD EPYC).", "r²SCAN+rVV10 single point of a clean slab, for its band edges, in the DFT code (147 atoms): 8 s on one H200.", "rev-vdW-DF2 relaxation of a clean slab, 2 runs (147 atoms): 79 to 175 s each on 16 vCPUs (AMD EPYC).", "rev-vdW-DF2 points that settle a minimum, and its search for lower states, in the DFT code, 3 runs (148 atoms): 34 to 93 s each on one H100.", "PBEsol relaxation of a clean slab, 2 runs (147 atoms): 68 to 172 s each on 16 vCPUs (AMD EPYC).", "PBEsol points that settle a minimum, and its search for lower states, in the DFT code, 3 runs (148 atoms): 48 to 61 s each on one H100.", "r²SCAN+rVV10 single points for the adatom's vibrations in the DFT code, 3 runs (148 atoms): 29 to 32 s each on one H100.", "rev-vdW-DF2 single point of a clean slab, with the search for lower states, in the DFT code (147 atoms): 112 s on 16 vCPUs (AMD EPYC).", "rev-vdW-DF2 states of a free atom in the DFT code (1 atoms): 86 s on 8 vCPUs (AMD EPYC).", "rev-vdW-DF2 points that settle a saddle, and its search for lower states, in the DFT code, 4 runs (148 atoms): 49 to 94 s each on one H100.", "PBEsol single point of a clean slab, with the search for lower states, in the DFT code (147 atoms): 172 s on 16 vCPUs (AMD EPYC).", "PBEsol states of a free atom in the DFT code (1 atoms): 78 s on 8 vCPUs (AMD EPYC).", "PBEsol points that settle a saddle, and its search for lower states, in the DFT code, 4 runs (148 atoms): 79 to 161 s each on one H100.", "HSE06+D3(BJ) single point of a clean slab, with the search for lower states, in the DFT code (147 atoms): 44 s on one H100.", "HSE06+D3(BJ) states of a free atom in the DFT code (1 atoms): 126 s on 8 vCPUs (AMD EPYC).", "HSE06+D3(BJ) single point of a clean slab, for its band edges, in the DFT code (147 atoms): 13 s on one H100.", "HSE06+D3(BJ) single points, with the search for lower states, in the DFT code (148 atoms): 161 s on one H100."]}